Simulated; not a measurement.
{"formula": "Ca4SiN4", "space_group": "P2_1/c", "property": "point defect", "of": {"defect": "P on Si's site"}, "method": {"name": "r²SCAN supercell at one k-point, searched from several starting structures in PBEsol, relaxed in VASP, given its energies by single points in our DFT code, corrected for its size, and set against HSE06's band edges", "program": "VASP 6.6.1 for the supercells' structures, with our DFT code for their energies, our DFT code for the band edges and the permittivity, and pydefect 0.10.1 for the correction", "known_error": "Twenty donors' levels were 0.15 eV from measured ones on average, but the seven deeper than 0.1 eV were 0.4 off and the worst 1.4; formation energies were 0.5 eV off for Schottky and Frenkel pairs, nearly all in halides, and a like calculation of neutral oxygen vacancies was 0.8 eV off. All those tests but the oxygen vacancies' had VASP's energies for the supercells, and not our DFT code's. The cells weren't relaxed again in our DFT code, which would usually change the energies only slightly."}, "notes": ["Charges from +1 to −1 were calculated, in a supercell of 72 atoms whose images lie 10.9 Å apart. There, at one mean-value k-point, away from Γ, VASP relaxed eleven defect structures with PBEsol, and then, with r²SCAN, the best at each charge that the defect held. A relaxation stops, often at its first step in the second functional, once it is predicted to gain under 4 meV more in the first or 8 meV in the second, and that gain is counted. One that runs out of steps may have up to 50 meV left. The size correction (after Kumagai and Oba) uses a static permittivity of 13.2 to 17.7 by axis.", "The remaining notes are on the crystal's structure and ground state.", "The gap in r²SCAN is typically 20 to 30% too narrow, by our tests."], "caution": "Some of these results are doubtful; see the notes after them.", "values": {"host_band_gap_eV": 2.46, "stable_charges": [1, 0], "transition_levels": [{"charges": "+1/0", "above_valence_band_eV": 2.43, "below_conduction_band_eV": 0.03, "kind": "shallow donor"}], "formation_energy_with_fermi_level_at_valence_band_top_eV": {"+1": -1.87, "0": 0.56}, "formation_energy_with_fermi_level_in_mid_gap_eV": -0.64, "growth_for_these_energies": {"favours_the_defect": "most", "chemical_potentials_from_elements_at_0_K_eV": {"P": -2.58, "Si": -3.07}, "in_equilibrium_with": ["solid Ca₇SiN₆ from the Materials Project", "solid Ca₃PN (structure by analogy)", "solid Ca₂PN₃ from the Materials Project"]}}, "structure": {"cell": {"a": 9.138, "b": 5.958, "c": 10.952, "beta": 116.29}, "sites": [["Ca", "4e", 0.0459, 0.0805, 0.3787], ["Ca", "4e", 0.149, 0.0776, 0.154], ["Ca", "4e", 0.3548, 0.6514, 0.2317], ["Ca", "4e", 0.4194, 0.244, 0.4563], ["Si", "4e", 0.233, 0.6464, 0.4516], ["N", "4e", 0.0941, 0.7458, 0.5114], ["N", "4e", 0.1626, 0.0684, 0.8256], ["N", "4e", 0.3001, 0.621, 0.8885], ["N", "4e", 0.3984, 0.5306, 0.6047]], "relaxed_in": "r²SCAN", "starting_structure": "a measured one from the Crystallography Open Database"}, "ground_state": {"method": "r²SCAN", "program": "our DFT code", "energy_above_hull_meV_per_atom": 0, "magnetic_order": "none"}, "notes_on_the_results": {"notes": ["Aligned by the mean electrostatic potential, HSE06's valence-band top lies 0.52 eV below r²SCAN's, and its conduction-band bottom 0.11 eV above r²SCAN's, whose gap is 1.84 eV with the supercell's settings. Unless it is said below, a deep level stays put while those edges move, so its depth changes by that edge's shift.", "The formation energies and levels are from single points in our DFT code with r²SCAN, at the same k-point, on the structures that VASP relaxed: the perfect cell's and the defect's at charges of +1 and −1. The elements' energies are our DFT code's too, as the chemical potentials are. The structures, the spins, the orbitals that decide which states count and the band masses are VASP's. So are r²SCAN's own gap and band edges above.", "The level (+1/0) is shallow: no deeper state of its electron was found by a search that began in PBEsol, and a hydrogen-like model with a calculated band mass of 0.53 free-electron masses binds it by roughly 0.033 eV.", "At a charge of +1, it has 4 N at 1.67 to 1.71 Å, where Si had 4 N at 1.77 to 1.82 Å.", "With the Fermi level at the valence-band top, the formation energy is 5.07 eV at a charge of −1. By these runs that charge is never stable, and in a larger cell the defect may not keep it.", "N₂ is taken as no richer than at 1000 K and 1 bar, and all else is at 0 K. With the Fermi level less than 1.87 eV above the valence-band top its energy is below zero, so it would form until it had pushed the Fermi level back.", "Only the nearest neighbours are listed, so longer bonds may be left out. HSE06 often makes so wide a gap too narrow, by a few tenths of an eV or, in the widest, by over 2 eV, so levels may lie further from one edge or both than is given, and one just inside the true gap may be missed. The edges' error also passes into the formation energies of charged states, and of those with a shallow or localised carrier.", "The remaining notes are on the crystal's structure and ground state.", "Learned potentials relaxed some other structures of this formula and put them higher, and DFT didn't calculate them, so one may still be lower."]}, "run_times": {"this_property": ["Our DFT code, r²SCAN single point (36 atoms, 24 k-points): 13 s on 4 vCPUs (Intel Xeon 6975P-C).", "Our DFT code, HSE06 single point (36 atoms, 24 k-points): 2.1 min on 32 vCPUs (AMD EPYC).", "Our DFT code, r²SCAN single point with band energies (36 atoms, 50 k-points, bands at 4 k-points): 9 s on 16 vCPUs (AMD EPYC).", "Our DFT code, r²SCAN DFPT Γ-point phonons, permittivity and Born charges with their ground state (36 atoms, 36 k-points, further k-points of its own for the field's response): 1.9 min on 16 vCPUs (AMD EPYC).", "pydefect, finite-size charge corrections, 10 runs: 2 s each on 4 vCPUs (Intel Xeon), summing to 20 s.", "Our DFT code, r²SCAN single point, 3 runs (72 atoms, 1 k-point): from 20 s (charged cell) to 48 s on 4 vCPUs (Intel Xeon), summing to 93 s.", "Its runs, timed or not, include those on the perfect crystal, and any on an element, but not those behind its hull of competing phases."]}}